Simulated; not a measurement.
{"formula": "Hg3SbAsS3", "space_group": "P2_1/c", "property": "relaxed structure and formation energy", "method": {"name": "r²SCAN+rVV10", "program": "dft", "known_error": "On layered crystals in our tests, it missed measured formation enthalpies by 0.08 eV per atom and volumes by 1.9% on average. Its competing phases and elements may have used any of our builds. Put on one zero, their energies agreed within 0.13 meV per atom in nine of ten, but about one magnetic run in fifty ended in another state."}, "notes": ["A learned potential took the relaxation's first steps, and DFT finished it. No distortion of lower symmetry was looked for, except any that an order of spins or orbitals brings, so the crystal may be unstable against one.", "The values with spin–orbit coupling rest on a further run, with no atom moved. All the others leave it out.", "The hull is built from a list of measured and predicted phases of these elements, in the same method. Most of those were relaxed by a learned potential and then loosely by DFT, which in a few left the potential's cell as it was.", "A label such as Hg1 counts that element's sites, in the structure's order.", "Our list of phases has no other structure of this formula, so none was compared.", "The gap in r²SCAN+rVV10 is typically 20 to 30% too narrow, by our tests."], "structure": {"cell": {"a": 11.619, "b": 4.4, "c": 19.262, "beta": 125.19}, "sites": [["Hg", "4e", 0.0553, 0.2311, 0.4249], ["Hg", "4e", 0.2029, 0.7137, 0.3127], ["Hg", "4e", 0.2998, 0.135, 0.6813], ["Sb", "4e", 0.409, 0.6885, 0.5514], ["As", "4e", 0.0942, 0.1499, 0.6916], ["S", "4e", 0.1834, 0.6096, 0.5369], ["S", "4e", 0.3114, 0.0644, 0.4306], ["S", "4e", 0.4952, 0.0517, 0.6687]], "relaxed_in": "r²SCAN+rVV10", "before_relaxation": {"source": "a measured one from the Crystallography Open Database", "space_group": "P2_1/c", "cell": {"a": 11.553, "b": 4.385, "c": 19.14, "beta": 125.26}, "sites": [["Hg", "4e", 0.0553, 0.2298, 0.4246], ["Hg", "4e", 0.2033, 0.7184, 0.3124], ["Hg", "4e", 0.3005, 0.1359, 0.6814], ["Sb", "4e", 0.4087, 0.6868, 0.5511], ["As", "4e", 0.0956, 0.1478, 0.6923], ["S", "4e", 0.1834, 0.6061, 0.5368], ["S", "4e", 0.3116, 0.0639, 0.4311], ["S", "4e", 0.4956, 0.0479, 0.6688]]}}, "values": {"formation_energy_eV_per_atom": -0.207, "energy_above_hull_meV_per_atom": 0, "cohesive_energy_eV_per_atom": 2.37, "band_gap_eV": 1.59, "gap_is_direct": false, "least_direct_gap_eV": 1.69, "density_g_per_cm3": 7.38, "volume_Å3_per_atom": 25.15, "magnetic_order": "none", "formation_energy_with_spin_orbit_eV_per_atom": -0.209, "band_gap_with_spin_orbit_eV": 1.55, "least_direct_gap_with_spin_orbit_eV": 1.65, "dimensions_of_bonding": 2, "is_polar": false, "nearest_neighbours_Å": {"Hg–S": 2.41, "Sb–S": 2.46, "Hg–As": 2.49}, "neighbours": {"Hg1": "4 S (1 at 2.44 and 3 at 3.01 to 3.33 Å) and 2 As at 2.52 and 3.31 Å", "Hg2": "1 S at 2.41 Å and 3 As (1 at 2.49, 1 at 3.39 and 1 at 3.46 Å) [HgSAs₃, with angles of 83 to 179°; 2 more S at 3.41 to 3.47 Å]", "Hg3": "4 S (1 at 2.45 and 3 at 3.07 to 3.25 Å) and 1 As at 2.51 Å [1 more S at 3.56 Å]", "Sb": "6 S (3 at 2.46 to 2.53 and 3 at 3.25 to 3.37 Å) [SbS₃ trigonal pyramid]", "As": "6 Hg (3 at 2.49 to 2.52 and 3 at 3.31 to 3.46 Å)", "S1": "5 Hg (1 at 2.44 and 4 at 3.10 to 3.33 Å) and 1 Sb at 2.50 Å", "S2": "2 Hg at 2.41 and 3.01 Å and 3 Sb (1 at 2.53, 1 at 3.25 and 1 at 3.35 Å)", "S3": "2 Hg at 2.45 and 3.07 Å and 1 Sb at 2.46 Å"}, "shortest_distances_of_other_pairs_Å": {"Hg–Hg": 3.65, "Hg–Sb": 3.77, "Sb–Sb": 4.0}, "lowest_mixture_of_other_formulas": [{"formula": "HgS", "space_group": "P3_221", "share_of_atoms": 0.5, "formation_energy_eV_per_atom": -0.242, "structure_is_from": "the Materials Project"}, {"formula": "Sb2AsS2", "space_group": "C2/m", "share_of_atoms": 0.312, "formation_energy_eV_per_atom": -0.224, "structure_is_from": "the Materials Project"}, {"formula": "Hg", "share_of_atoms": 0.125}, {"formula": "As", "share_of_atoms": 0.062}], "energy_above_that_mixture_meV_per_atom": -16}, "measured": ["Measured at an unlisted temperature: a = 11.553 Å, b = 4.385 Å, c = 19.140 Å and β = 125.26° (Yang et al., The Canadian Mineralogist, 2007; COD 9010638). The relaxed volume is 1.6% larger. In the measured cell, the relaxed fractional coordinates put every atom within 0.03 Å of its measured place.", "Measured on Hg3AsSbS3 (tvalchrelidzeite, P21): density 7.505 g/cm³ (X-ray density).", "Measured: volume 24.74 Å³/atom (diffraction)."], "notes_on_the_results": {"notes": ["Through its 2 As and 4 S, Hg1 shares edges with 9 Hg and 2 Sb, and corners with 5 Hg (Hg–As/S–Hg 73 to 170°) and 2 Sb. Through its 3 As and 1 S, Hg2 shares edges with 4 Hg, and corners with 8 Hg (Hg–As–Hg 73 to 170°) and 3 Sb. Through its 1 As and 4 S, Hg3 shares edges with 3 Hg and 2 Sb, and corners with 9 Hg (Hg–As/S–Hg 88 to 170°) and 2 Sb. Through its 6 S, Sb shares edges with 4 Hg and 4 Sb, and corners with 7 Hg.", "The strongest bonds, judged by their lengths, form layers, and the shortest contact between those is Hg–S at 3.07 Å.", "The formation energy is relative to solid Hg, rhombohedral Sb, grey As and orthorhombic S₈.", "The relaxed crystal is itself among the listed phases, one from the Materials Project, and the Materials Project or the COD lists a sample in its space group.", "No moments survive from a start with parallel spins.", "The band gap is indirect, from the zone-boundary point k = (0.5, 0, 0) to a point near k = (0.19, 0, −0.5). At their nearest, the two edges' k-points lie 0.19 Å⁻¹ apart. The least direct gap lies at a point near k = (0.19, 0, −0.33). Here k is in the reciprocal axes of the conventional cell."]}, "run_times": {"relaxation_and_ground_state": ["The learned potential PET-MAD, first guess at the structure, which DFT may not use (32 atoms): 13 s on 4 vCPUs (AMD EPYC).", "r²SCAN+rVV10 single point (32 atoms, 12 k-points, spin-polarised): 15 s on 16 vCPUs (AMD EPYC).", "r²SCAN+rVV10 single point (32 atoms, 8 k-points): 23 s on 4 vCPUs (Intel Xeon).", "r²SCAN+rVV10 relaxation, 2 runs (32 atoms): 46 s (12 k-points, 10 steps) and 52 s (56 k-points, 5 steps) on 16 vCPUs (AMD EPYC).", "r²SCAN+rVV10 single point with band energies, 4 runs (32 atoms, 12 k-points): from 16 s (bands at 9 k-points) to 89 s (bands at 55 k-points) on 16 vCPUs, summing to 3.1 min.", "r²SCAN+rVV10+SOC single point with band energies (32 atoms, 8 k-points, bands at 15 k-points): 34 s on 16 vCPUs (AMD EPYC).", "Together these used 91 vCPU-minutes."]}}